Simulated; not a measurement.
{"formula": "La2CuZn7", "space_group": "P-4m2", "property": "relaxed structure and formation energy", "method": {"name": "r²SCAN", "program": "dft", "known_error": "On alloys and other crystals with few anions or none in our tests, it missed measured formation enthalpies by 0.05 eV per atom and volumes by 1.5% on average. Its competing phases and elements may have used any of our builds. Put on one zero, their energies agreed within 0.13 meV per atom in nine of ten, but about one magnetic run in fifty ended in another state."}, "notes": ["A learned potential took the relaxation's first steps, and DFT finished it. No distortion of lower symmetry was looked for, except any that an order of spins or orbitals brings, so the crystal may be unstable against one.", "The hull is built from a list of measured and predicted phases of these elements, in the same method. Most of those were relaxed by a learned potential and then loosely by DFT, which in a few left the potential's cell as it was.", "In our tests the cohesive energies of 22 transition metals missed by 0.4 eV per atom on average, and a compound carries its elements' errors in proportion.", "The states at the Fermi level are averaged over about 0.1 eV.", "A label such as Zn1 counts that element's sites, in the structure's order.", "The formation energy is relative to double hcp La, fcc Cu and hcp Zn.", "Our list of phases has no other structure of this formula, so none was compared."], "structure": {"cell": {"a": 4.419, "c": 9.748}, "sites": [["La", "2g", 0, 0.5, 0.2456], ["Cu", "1a", 0, 0, 0], ["Zn", "1b", 0.5, 0.5, 0], ["Zn", "1c", 0.5, 0.5, 0.5], ["Zn", "1d", 0, 0, 0.5], ["Zn", "2g", 0, 0.5, 0.6301], ["Zn", "2g", 0, 0.5, 0.8813]], "relaxed_in": "r²SCAN", "before_relaxation": {"source": "a calculated one from the Alexandria database", "space_group": "P-4m2", "cell": {"a": 4.406, "c": 10.098}, "sites": [["La", "2g", 0, 0.5, 0.2446], ["Cu", "1a", 0, 0, 0], ["Zn", "1b", 0.5, 0.5, 0], ["Zn", "1c", 0.5, 0.5, 0.5], ["Zn", "1d", 0, 0, 0.5], ["Zn", "2g", 0, 0.5, 0.6316], ["Zn", "2g", 0, 0.5, 0.8769]]}}, "values": {"formation_energy_eV_per_atom": -0.327, "energy_above_hull_meV_per_atom": 30, "cohesive_energy_eV_per_atom": 2.53, "band_gap_eV": 0.0, "states_at_fermi_level_per_eV_per_atom": 0.59, "unenhanced_sommerfeld_coefficient_mJ_per_K2_per_mol_of_atoms": 1.38, "density_g_per_cm3": 6.97, "volume_Å3_per_atom": 19.04, "magnetic_order": "none", "dimensions_of_bonding": 3, "is_polar": false, "nearest_neighbours_Å": {"Zn–Zn": 2.45, "Cu–Zn": 2.49, "La–Cu": 3.26}, "neighbours": {"La": "2 Cu at 3.26 Å and 15 Zn at 3.26 to 3.55 Å", "Cu": "4 Zn at 2.49 Å and 4 La at 3.26 Å [4 more Zn at 3.12 Å]", "Zn1": "4 Zn at 2.49 Å, 4 Cu at 3.12 Å and 4 La at 3.26 Å", "Zn2 and Zn3": "8 Zn (4 at 2.55 and 4 at 3.12 Å) and 4 La at 3.32 Å", "Zn4": "5 Zn (1 at 2.45 and 4 at 2.55 Å) and 4 La at 3.35 Å", "Zn5": "3 Zn (1 at 2.45 and 2 at 2.49 Å), 2 Cu at 2.49 Å and 5 La (4 at 3.36 and 1 at 3.55 Å)"}, "lowest_mixture_of_other_formulas": [{"formula": "LaZn4", "space_group": "Cmcm", "share_of_atoms": 0.625, "formation_energy_eV_per_atom": -0.372, "structure_is_from": "the Materials Project"}, {"formula": "LaCu2Zn3", "space_group": "P6/mmm", "share_of_atoms": 0.3, "formation_energy_eV_per_atom": -0.313, "structure_is_by_analogy": true}, {"formula": "LaZn2", "space_group": "Imma", "share_of_atoms": 0.075, "formation_energy_eV_per_atom": -0.4, "structure_is_from": "the Materials Project"}], "energy_above_that_mixture_meV_per_atom": 30}, "notes_on_the_results": {"notes": ["The relaxed crystal is itself among the listed phases, one from Alexandria.", "No lower state came from starting with parallel or opposed spins. The first, coarse run had moments, which died in the relaxation."]}, "run_times": {"relaxation_and_ground_state": ["The learned potential PET-MAD, first guess at the structure, which DFT may not use (10 atoms): 16 s on 4 vCPUs (AMD EPYC).", "r²SCAN single point, 8 runs (10 atoms): from 11 s (192 k-points, light settings) to 49 s (192 k-points, spin-polarised, light settings) on 4 vCPUs (AMD EPYC), summing to 3.4 min.", "r²SCAN single point, 4 runs (20 atoms, spin-polarised, light settings): from 22 s (98 k-points) to 29 s (96 k-points) on 16 vCPUs (AMD EPYC), summing to 98 s.", "r²SCAN relaxation, 2 runs (10 atoms, 196 k-points, spin-polarised, 6 steps): 26 to 30 s each on 16 vCPUs (AMD EPYC).", "r²SCAN single point with band energies (10 atoms, 256 k-points, bands at 126 k-points): 14 s on 16 vCPUs (AMD EPYC).", "Together these used 60 vCPU-minutes."]}}